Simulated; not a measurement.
{"formula": "PdGaSb", "space_group": "F-43m", "property": "Mössbauer parameters", "of": {"nucleus": "121Sb"}, "method": {"name": "r²SCAN", "program": "dft", "known_error": "In our tests its isomer shifts missed 16 measured ones by 0.5 mm/s on average, and its quadrupole couplings missed 83 measured ones of various elements, three of them Sb's, by 10% in the median."}, "notes": ["The parameters are for atoms at rest. Velocities are for the γ ray of 37.13 keV.", "The isomer shift is against InSb, from the density at the nucleus by a straight line that is fitted to the measured shifts of 16 sites. In our tests that line put InSb itself at +0.47 mm/s, and not at zero. How well it ranks similar crystals hasn't been tested.", "The values leave out spin–orbit coupling."], "structure": {"cell": {"a": 6.258}, "sites": [["Pd", "4a", 0, 0, 0], ["Ga", "4c", 0.25, 0.25, 0.25], ["Sb", "4d", 0.75, 0.75, 0.75]], "relaxed_in": "r²SCAN", "starting_structure": "a calculated one from the Alexandria database"}, "values": {"sites": {"Sb": {"isomer_shift_mm_per_s": -0.84, "quadrupole_coupling_mm_per_s": 0}}}, "ground_state": {"method": "r²SCAN", "program": "dft", "energy_above_hull_meV_per_atom": 117, "magnetic_order": "none"}, "notes_on_the_results": {"notes": ["By Löwdin's projections, Sb's valence shell holds 1.57 s and 3.18 p electrons. These counts move charge from anions to cations, so they compare only between sites with like neighbours, and to about 0.03 electron. In a few test crystals an s electron was worth about −19 mm/s of shift, and a p electron +1."]}, "run_times": {"this_property": ["r²SCAN single point with electric field gradients, 2 runs (3 atoms): 17 s (19×19×19 k-mesh) and 26 s (25×25×25 k-mesh) on 4 vCPUs (AMD EPYC).", "r²SCAN single point (3 atoms, 15×15×15 k-mesh): 11 s on 4 vCPUs (AMD EPYC).", "Together these used 3.6 vCPU-minutes."]}}